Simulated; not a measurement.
{"formula": "Y12Ni6Pb", "space_group": "Im-3", "property": "surface energy and work function", "of": {"face": "(1 0 0)", "termination": "Ni, with 4 Y at 1.83 Å and Y4Ni4Pb at 3.71 Å beneath it as cut"}, "method": {"name": "r²SCAN on a slab", "program": "dft", "known_error": "In our r²SCAN tests on four faces of Fe and Ni, work functions were 0.25 to 1.0 eV too low, and Fe's mean surface energy matched measurement; other magnets' are untested."}, "notes": ["Those differ slightly, which adds to the error of any difference between the runs, and can by itself fail a check.", "The slab was started in the crystal's magnetic order, and no other was tried at the face.", "The surface stress is rough: in our test on one face of a metal, it went from 0.8 to 1.9 N/m with the mesh and the thickness.", "The cut isn't flat, but goes round some atoms.", "The cut breaks 25.2 Y–Y (3.58 to 3.68 Å), 8.4 Y–Ni (2.90 Å), 4.2 Y–Pb (3.50 Å) and 2.1 Ni–Ni (2.34 Å) bonds per nm², for the two new faces together.", "The slab is bare and stoichiometric. A learned potential (PET-OMat) chose its cut and starting positions, from which r²SCAN relaxed it. A reconstruction may have been missed, and no other thickness was tried.", "The values leave out spin–orbit coupling."], "caution": "Some of these results are doubtful; see the notes after them.", "values": {"surface_energy_J_per_m2": 1.23, "work_function_eV": 3.26, "tensile_surface_stress_averaged_over_directions_N_per_m": 0.5, "outer_atoms_move_out_from_slab_middle_A": {"Ni": -1.1}}, "structure": {"cell": {"a": 9.753}, "sites": [["Y", "24g", 0, 0.1895, 0.3053], ["Ni", "12e", 0.1199, 0, 0.5], ["Pb", "2a", 0, 0, 0]], "relaxed_in": "r²SCAN", "starting_structure": "a calculated one from the Materials Project", "slab": {"atoms": 57, "thickness_A": 14.6, "surface_cell": {"a": 9.75, "b": 9.75, "gamma": 90.0}}}, "ground_state": {"method": "r²SCAN", "program": "dft", "energy_above_hull_meV_per_atom": 0, "magnetic_order": "ferromagnetic", "kind_of_order_is_decided_in_this_method": false}, "notes_on_the_results": {"notes": ["Relaxing moves Ni atoms by up to 1.1 Å, so the values are of a face that has rearranged, and may no longer end as it was cut.", "Another cut of this face gives 1.21 J/m².", "The remaining notes are on the crystal's structure and ground state.", "The magnetic order is undecided, since a rougher run with opposed spins, which are slight within the atomic spheres, ended near or below parallel spins and wasn't followed up. DFT often gives a metal weak moments that the real one lacks, so this one's may not be real."]}, "run_times": {"this_property": ["The learned potential PET-OMat, first guess at the structure, which DFT may not use (19 atoms): 10 s on 4 vCPUs (Intel Xeon).", "The learned potential PET-OMat, screening and relaxations of candidate slabs, 4 runs (at most 96 atoms): from 47 s (1 face) to 3.2 min (8 faces) on 16 vCPUs, summing to 6.3 min.", "r²SCAN relaxation in a fixed cell, 6 runs (spin-polarised, cell with vacuum): from 3.7 min (57 atoms, 16 k-points, 5 steps) to 72 min (76 atoms, 15 k-points, 14 steps) on 16 vCPUs, summing to 2.4 h.", "r²SCAN single point, 5 runs (spin-polarised, cell with vacuum): from 3.1 min (57 atoms, 36 k-points) to 11 min (38 atoms, 49 k-points) on 16 vCPUs, summing to 42 min.", "r²SCAN single point, 2 runs (19 atoms, spin-polarised): 3.8 min (504 k-points) and 5.1 min (490 k-points) on 16 vCPUs.", "r²SCAN single point (38 atoms, 280 k-points, spin-polarised): 19 s on one H100 GPU.", "r²SCAN single point (19 atoms, 476 k-points, spin-polarised): 17 min on 16 vCPUs (AMD EPYC).", "Together these used 57 vCPU-hours and 19 s of an H100.", "These runs were for 5 cuts of its faces together."]}}